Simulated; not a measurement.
{"formula": "HgGaF6", "space_group": "P-1", "property": "effective masses", "method": {"name": "r²SCAN without spin–orbit coupling or phonons, as the bare bands' conductivity masses, averaged over each edge's carriers at 300 K", "program": "The DFT code and BoltzTraP2 26.3.1"}, "notes": ["A carrier's mass is the harmonic mean over directions.", "The distance to the next band is the least at one k-point, among the states within 0.1 eV of the edge.", "A density-of-states mass is that of one band with both spins which would hold as many carriers.", "The moments are held in their order, which a real crystal may have lost at 300 K. Another order, even of nearly the same energy, can halve or double a heavy mass.", "Coordinates of k are in the reciprocal axes of the conventional cell.", "The remaining notes are on the crystal's structure and ground state.", "r²SCAN can choose the wrong magnetic order, or give one to a crystal that really has none."], "caution": "Some of these results are doubtful; see the notes after them.", "structure": {"cell": {"a": 5.027, "b": 5.084, "c": 5.453, "alpha": 64.2, "beta": 89.09, "gamma": 60.81}, "sites": [["Hg", "1a", 0, 0, 0], ["Ga", "1f", 0.5, 0, 0.5], ["F", "2i", 0.1165, 0.1522, 0.2588], ["F", "2i", 0.254, 0.1692, 0.7337], ["F", "2i", 0.4409, 0.4226, 0.2829]], "relaxed_in": "r²SCAN", "starting_structure": "a calculated one from the Alexandria database"}, "values": {"electron_mass_mₑ": 4.0, "electron_masses_by_direction_mₑ": {"at 18° from [011]": 2.1, "at 14° from [11−1]": 3.9, "at 16° from the normal to the ac plane": 44}, "electron_density_of_states_mass_mₑ": 4.3, "effective_density_of_conduction_states_at_300_K_per_cm3": 2.3e+20, "conduction_bottom_at": "zone-boundary point k = (0, 0.5, 0.5)", "distance_to_the_next_conduction_band_of_its_spin_eV": 4.61, "distance_to_the_conduction_bottom_of_the_other_spin_eV": 3.51, "hole_mass_mₑ": 4.9, "hole_masses_by_direction_mₑ": {"at 16° from the normal to the ac plane": 2.8, "at 11° from [011]": 7.0, "at 14° from a": 8.6}, "hole_density_of_states_mass_mₑ": 9.3, "effective_density_of_valence_states_at_300_K_per_cm3": 7.1e+20, "valence_top_at": "zone-boundary point k = (0.5, 0, −0.5)", "distance_to_the_next_valence_band_of_its_spin_eV": 0.1, "distance_to_the_valence_top_of_the_other_spin_eV": 0.02}, "ground_state": {"method": "r²SCAN", "program": "dft", "energy_above_hull_meV_per_atom": 68, "magnetic_order": "ferromagnetic", "kind_of_order_is_decided_in_this_method": false}, "notes_on_the_results": {"notes": ["HSE06 puts the valence top at Γ, so the holes' masses may differ from these.", "The gap of these bands, 0.62 eV, is well under HSE06's, 1.74, so their edges may be other states than the real ones, or have other shapes.", "The remaining notes are on the crystal's structure and ground state.", "The magnetic order is undecided, since the lowest states are too close to rank with confidence.", "The gap depends on the order: in r²SCAN and on the same k-points, another state, with opposed spins and no net moment, has a gap that is 0.20 eV wider.", "At its size, the gap in r²SCAN is typically 20 to 40% too narrow, by our tests, and can be under half the real one."], "on_the_method": {"known_error": "We have no test on magnets or on bands as narrow as its electrons' and holes', whose masses depend strongly on the functional, and whose real carriers often hop as small polarons."}}, "run_times": {"this_property": ["r²SCAN single point with band energies, 6 runs (8 atoms, 384 k-points, spin-polarised): from 10 s (bands at 1 k-point) to 19 s (bands at 320 k-points) on 16 vCPUs, summing to 89 s.", "BoltzTraP2, band interpolation and Boltzmann transport (8 atoms, 6 bands, 767 irreducible k-points): 19 s on 4 vCPUs (Intel Xeon).", "Together these used 25 vCPU-minutes."]}}